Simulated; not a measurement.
{"formula": "CaPtSi3", "space_group": "I4mm", "property": "phonon-limited electrical resistivity", "method": {"name": "Harmonic phonons and their coupling to the electrons by linear response in PBEsol, with spin–orbit coupling, and then the Boltzmann equation, whose result our own script scales to the converged plasma energy", "program": "dft", "known_error": "In our tests on 16 heavy metals it gave 0.6 to 1.3 times the measured resistivities, and typically 0.85 times."}, "notes": ["The mesh of phonons stands for a supercell 12 Å wide. The electrons' smearing of 0.4 eV, with which the phonons were calculated, can hide a weak charge-density wave. For the sums over the Fermi surface, the phonons and their coupling were interpolated onto a much denser mesh.", "The resistivity that is given without an axis is the inverse of the conductivity's mean over directions, the mean free path is a mean too, and the plasma energy a root mean square.", "In our tests on 19 superconductors, which were without spin–orbit coupling, λ in PBEsol missed the value inferred from experiment by a factor of 1.4 on average.", "It's in PBEsol since we don't run r²SCAN's linear response with spin–orbit coupling."], "caution": "Some of these results are doubtful; see the notes after them.", "structure": {"cell": {"a": 4.224, "c": 9.851}, "sites": [["Ca", "2a", 0, 0, 0], ["Pt", "2a", 0, 0, 0.358], ["Si", "2a", 0, 0, 0.5994], ["Si", "4b", 0, 0.5, 0.2407]], "relaxed_in": "r²SCAN", "starting_structure": "a calculated one from the Materials Project"}, "values": {"resistivity_300K_microohm_cm": 24, "resistivity_by_axis_300K_microohm_cm": {"a": 22, "c": 27}, "resistivity_rise_300K_percent_per_K": 0.39, "resistivity_77K_microohm_cm": 2.9, "resistivity_of_8nm_wire_along_best_of_three_axes_300K_microohm_cm": 42, "current_weighted_mean_free_path_300K_nm": 8.3, "drude_lifetime_300K_fs": 10, "electronic_thermal_conductivity_by_wiedemann_franz_300K_W_per_m_K": 31, "plasma_energy_eV": 4.5, "plasma_energy_by_axis_eV": {"a": 4.6, "c": 4.1}, "root_mean_square_fermi_speed_1e6_m_per_s": 0.69, "states_of_both_spins_at_fermi_level_per_eV_per_atom": 0.28, "electron_phonon_coupling_lambda": 0.44, "transport_electron_phonon_coupling": 0.43, "phonon_energy_below_which_half_of_the_transport_coupling_lies_meV": 20, "phonon_energy_below_which_half_of_the_resistivity_at_77K_lies_meV": 15}, "ground_state": {"method": "r²SCAN", "program": "dft", "energy_above_hull_meV_per_atom": 12, "magnetic_order": "none"}, "notes_on_the_results": {"notes": ["The values aren't for the structure given, but for the one to which it relaxes again in PBEsol without spin–orbit coupling, where its volume is 1.2% smaller.", "In μΩ cm, the resistivity is 1207 times the transport coupling, λ_tr, over the square of the plasma energy in eV, times 0.92 for how fully 300 K excites the phonons, and times 0.99 for the rest: the current favours the states that scatter least, and the bands change within kT of the Fermi level. The rise with temperature and the value at 77 K are by Ziman's formula, which at 77 K lay 10 to 80% above the full Boltzmann equation in our tests.", "The wire is a square one along a, the best of three directions at right angles, whose walls scatter every electron diffusely. Wires in other directions may differ: in our two tests on cubic metals, they gave up to 7% more in NiAl, and about twice as much in ReO₃.", "The mean free path isn't scaled to the converged plasma energy, and its convergence with the mesh for the Fermi surface wasn't checked. With an eighth of the points on the mesh for the Fermi surface, the resistivity comes out within 1%, and the wire's differs by under 1%. The full mesh's density of states is within 3% of the converged one. The phonons' own mesh wasn't refined. At q = (0.5, 0, 0.5) in the reciprocal axes of the cell that is given, where a distortion would double the primitive cell, the phonons are merely interpolated, so an instability there could be missed."]}, "run_times": {"this_property": ["PBEsol single point, 2 runs (5 atoms): 4 s (128 k-points) and 8 s (1,125 k-points) on 4 vCPUs (Intel Xeon).", "PBEsol relaxation (5 atoms, 512 k-points, 5 steps): 11 s on 4 vCPUs (Intel Xeon).", "PBEsol+SOC DFPT electron–phonon coupling with its ground state, Boltzmann resistivity and Eliashberg equations (5 atoms, 432 k-points, 16-point q-mesh, 8,192-point fine k- and q-mesh): 73 min on 60 vCPUs (Intel Xeon).", "Together these used 73 vCPU-hours."]}}